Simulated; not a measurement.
{"formula": "SnPO3F", "space_group": "P2_1/c", "property": "point defect", "of": {"defect": "F vacancy"}, "method": {"name": "HSE06 supercell at one k-point, with the atoms held where r²SCAN+rVV10 left them after a search in PBEsol, and corrected for its size", "program": "VASP 6.6.1, with our DFT code for the band gap and the permittivities, and pydefect 0.10.1 for the correction", "known_error": "Seven anion vacancies' levels were 0.5 eV from measured ones on average."}, "notes": ["Charges from +1 to −1 were calculated, in a supercell of 96 atoms whose images lie 10.3 Å apart. There, at one mean-value k-point, away from Γ, VASP relaxed five defect structures with PBEsol, and then, with r²SCAN+rVV10, the best at each charge that the defect held. A relaxation stops, often at its first step in the second functional, once it is predicted to gain under 4 meV more in the first or 8 meV in the second, and that gain is counted. One that runs out of steps may have up to 50 meV left. The size correction (after Kumagai and Oba) uses a static permittivity of 7.8 to 8.9 by axis.", "The remaining notes are on the crystal's structure and ground state.", "The gap in r²SCAN+rVV10 is typically 20 to 30% too narrow, by our tests."], "caution": "Some of these results are doubtful; see the notes after them.", "values": {"host_band_gap_eV": 4.45, "stable_charges": [1, -1], "transition_levels": [{"charges": "+1/-1", "above_valence_band_eV": 2.68, "below_conduction_band_eV": 1.77}]}, "structure": {"cell": {"a": 4.623, "b": 12.443, "c": 6.099, "beta": 98.1}, "sites": [["Sn", "4e", 0.0289, 0.1249, 0.2655], ["P", "4e", 0.4029, 0.6483, 0.8419], ["O", "4e", 0.2132, 0.7302, 0.7071], ["O", "4e", 0.2401, 0.5752, 0.9829], ["O", "4e", 0.3138, 0.1948, 0.5387], ["F", "4e", 0.4998, 0.5718, 0.6614]], "relaxed_in": "r²SCAN+rVV10", "starting_structure": "a calculated one from the Materials Project"}, "ground_state": {"method": "r²SCAN+rVV10", "program": "our DFT code", "energy_above_hull_meV_per_atom": 0, "magnetic_order": "none"}, "notes_on_the_results": {"notes": ["VASP then ran HSE06 on three of the defect's structures and on the perfect cell, with the atoms held. Those are the states that were stable in r²SCAN or might become so, and the hybrid hasn't tested any other charge. The valence-band top is the perfect cell's highest level, moved by r²SCAN's step from its k-point to the true top, and the gap of 4.5 eV is HSE06's by our DFT code. These values leave out spin–orbit coupling, which narrows the ground state's gap by 0.02 eV.", "As the Fermi level rises through the gap, the defect's charge goes from +1 to −1. (+1/−1) lies 2.68 eV above the valence-band top and 1.77 eV below the conduction-band bottom. It takes more than one electron at once (negative U), and there the charge 0 lies 0.45 eV higher.", "Counting from the valence-band top, the study from r²SCAN+rVV10's energies, in the same gap, has (+1/−1) at 2.54 eV.", "At a charge of +1, its nearest P (at first 1.57 Å away) moves about 0.95 Å outwards. At a charge of −1, its nearest P (at first 1.57 Å away) moves about 0.45 Å inwards.", "HSE06 often makes so wide a gap too narrow, by a few tenths of an eV or, in the widest, by over 2 eV, so levels may lie further from one edge or both than is given, and one just inside the true gap may be missed."]}, "run_times": {"this_property": ["Our DFT code, r²SCAN single point (24 atoms, 24 k-points): 14 s on 4 vCPUs (AMD EPYC).", "Our DFT code, r²SCAN single point (24 atoms, 112 k-points): 11 s on 16 vCPUs (AMD EPYC).", "Our DFT code, r²SCAN single point with band energies, 3 runs (24 atoms): from 7 s (24 k-points, bands at 24 k-points) to 13 s (56 k-points, bands at 4 k-points) on 16 vCPUs (AMD EPYC), summing to 33 s.", "Our DFT code, HSE06 single point with band energies (24 atoms, 18 k-points, bands at 1 k-point): 2.1 min on 16 vCPUs (AMD EPYC).", "Our DFT code, r²SCAN DFPT Γ-point phonons, permittivity and Born charges with their ground state (24 atoms, 24 k-points, further k-points of its own for the field's response): 65 s on 16 vCPUs (AMD EPYC).", "pydefect, finite-size charge corrections, 6 runs: 2 to 4 s each on 4 vCPUs (AMD EPYC), summing to 17 s.", "Its runs, timed or not, include those on the perfect crystal, and the semilocal search for the defect's structures."]}}